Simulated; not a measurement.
{"formula": "Ca2NbIr4Ge3", "space_group": "P-4m2", "property": "relaxed structure and formation energy", "method": {"name": "r²SCAN", "program": "our DFT code", "known_error": "On alloys and other crystals with few anions or none in our tests, it missed measured formation enthalpies by 0.05 eV per atom and volumes by 1.5% on average. Its competing phases and elements may have used any of our builds. Put on one zero, their energies agreed within 0.13 meV per atom in nine of ten, but about one magnetic run in fifty ended in another state."}, "notes": ["A learned potential took the relaxation's first steps, and DFT finished it. No distortion of lower symmetry was looked for, except any that an order of spins or orbitals brings, so the crystal may be unstable against one.", "The values with spin–orbit coupling rest on a further run, with no atom moved. All the others leave it out. In our tests on six compounds, our DFT code and VASP differed by 0.01 eV per atom on average in the coupling's effect on the formation energy.", "The hull is built from a list of measured and predicted phases of these elements, in the same method. Most of those were relaxed by a learned potential and then loosely by DFT, which in a few left the potential's cell as it was.", "In our tests the cohesive energies of 22 transition metals missed by 0.4 eV per atom on average, and a compound carries its elements' errors in proportion.", "The states at the Fermi level are averaged over about 0.1 eV.", "A label such as Ir1 counts that element's sites, in the structure's order.", "Our list of phases has no other structure of this formula, so none was compared."], "structure": {"cell": {"a": 4.14, "c": 10.704}, "sites": [["Ca", "2g", 0, 0.5, 0.2633], ["Nb", "1a", 0, 0, 0], ["Ir", "1c", 0.5, 0.5, 0.5], ["Ir", "1d", 0, 0, 0.5], ["Ir", "2g", 0, 0.5, 0.8602], ["Ge", "1b", 0.5, 0.5, 0], ["Ge", "2g", 0, 0.5, 0.6266]], "relaxed_in": "r²SCAN", "before_relaxation": {"source": "a calculated one from the Alexandria database", "space_group": "P-4m2", "cell": {"a": 4.17, "c": 10.807}, "sites": [["Ca", "2g", 0, 0.5, 0.2628], ["Nb", "1a", 0, 0, 0], ["Ir", "1c", 0.5, 0.5, 0.5], ["Ir", "1d", 0, 0, 0.5], ["Ir", "2g", 0, 0.5, 0.8593], ["Ge", "1b", 0.5, 0.5, 0], ["Ge", "2g", 0, 0.5, 0.6272]]}}, "values": {"formation_energy_eV_per_atom": -0.696, "energy_above_hull_meV_per_atom": 42, "cohesive_energy_eV_per_atom": 5.77, "band_gap_eV": 0.0, "states_at_fermi_level_per_eV_per_atom": 0.67, "unenhanced_sommerfeld_coefficient_mJ_per_K2_per_mol_of_atoms": 1.58, "density_g_per_cm3": 10.5, "volume_Å3_per_atom": 18.35, "magnetic_order": "none", "formation_energy_with_spin_orbit_eV_per_atom": -0.685, "band_gap_with_spin_orbit_eV": 0.0, "states_at_fermi_level_with_spin_orbit_per_eV_per_atom": 0.56, "dimensions_of_bonding": 3, "is_polar": false, "nearest_neighbours_Å": {"Ir–Ge": 2.47, "Nb–Ir": 2.55, "Ca–Ge": 3.16}, "neighbours": {"Ca": "6 Ge (4 at 3.16 and 2 at 3.50 Å), 8 Ir (4 at 3.21 and 4 at 3.27 Å) and 2 Nb at 3.50 Å [1 more Ge at 3.89 Å]", "Nb": "4 Ir at 2.55 Å, 4 Ge at 2.93 Å and 4 Ca at 3.50 Å [distorted cuboctahedron]", "Ir1 and Ir2": "4 Ge at 2.47 Å, 4 Ir at 2.93 Å and 4 Ca at 3.27 Å", "Ir3": "3 Ge (1 at 2.50 and 2 at 2.55 Å), 2 Nb at 2.55 Å and 4 Ca at 3.21 Å", "Ge1": "4 Ir at 2.55 Å, 4 Nb at 2.93 Å and 4 Ca at 3.50 Å [distorted cuboctahedron]", "Ge2": "5 Ir (4 at 2.47 and 1 at 2.50 Å) and 4 Ca at 3.16 Å"}, "shortest_distances_of_other_pairs_Å": {"Ge–Ge": 3.99}, "lowest_mixture_of_other_formulas": [{"formula": "Ca3Ir4Ge4", "space_group": "I-43m", "share_of_atoms": 0.55, "formation_energy_eV_per_atom": -0.747, "structure_is_from": "the Materials Project"}, {"formula": "NbIrGe", "space_group": "F-43m", "share_of_atoms": 0.2, "formation_energy_eV_per_atom": -0.727, "structure_is_from": "Alexandria"}, {"formula": "NbIr3", "space_group": "P6_3/mmc", "share_of_atoms": 0.133, "formation_energy_eV_per_atom": -0.687, "structure_is_by_analogy": true}, {"formula": "Ca3Ir2Ge2", "space_group": "Pbcm", "share_of_atoms": 0.117, "formation_energy_eV_per_atom": -0.767, "structure_is_from": "Alexandria"}], "energy_above_that_mixture_meV_per_atom": 42}, "notes_on_the_results": {"notes": ["The formation energy is relative to fcc Ca, bcc Nb, fcc Ir and diamond Ge.", "The NbIr₃ in the mixture lies 9 meV per atom below a measured form, which is in space group Pm-3m (COD 1538111).", "No lower state came from starting with parallel or opposed spins."]}, "run_times": {"relaxation_and_ground_state": ["The learned potential PET-MAD, first guess at the structure, which DFT may not use (10 atoms): 13 s on 4 vCPUs (AMD EPYC).", "Our DFT code, r²SCAN single point, 8 runs (10 atoms): from 10 s (196 k-points, light settings) to 31 s (486 k-points) on 4 vCPUs (AMD EPYC), summing to 2.7 min.", "Our DFT code, r²SCAN single point, 3 runs (20 atoms, spin-polarised, light settings): from 21 s (100 k-points) to 29 s (128 k-points) on 16 vCPUs (AMD EPYC), summing to 71 s.", "Our DFT code, r²SCAN relaxation (10 atoms, 196 k-points, 5 steps): 29 s on 4 vCPUs (AMD EPYC).", "Our DFT code, r²SCAN single point with band energies (10 atoms, 256 k-points, bands at 126 k-points): 18 s on 16 vCPUs (AMD EPYC).", "Our DFT code, r²SCAN single point with density of states (10 atoms, 147 k-points, 1,176-point k-mesh for the density of states): 41 s on 4 vCPUs (AMD EPYC).", "Our DFT code, r²SCAN+SOC single point with density of states (10 atoms, 147 k-points, 1,176-point k-mesh for the density of states): 40 s on 16 vCPUs (AMD EPYC).", "Together these used 51 vCPU-minutes."]}}